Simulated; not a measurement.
{"title": "the first reaction of H• near the C–Si back bond of (*Si)CH₃, on 4H-SiC(000-1), with one H on each top C atom (after 2 H₂)", "sort": "an etchant's first reaction at a bond", "process": "chemical etching, by neutral molecules or atoms in a vacuum, with no ions, light or solvent", "equation": "the surface + H(g) → H (on the site's own C85), with the surface's Si83–C85 (the named bond) parted, which frees CH₄", "notation": "A star marks an atom that is bound to the rest of the solid, a dot a dangling bond, and (g) one molecule or atom in the gas.", "surface": "4H-SiC(000-1), with one H on each top C atom. The surface had already been through (*Si)₃CH + H₂(g) → (*Si)₂CH₂ + *SiH. Then came (*Si)₂CH₂ + H₂(g) → (*Si)CH₃ + *SiH. Each earlier step gave the lowest such product that a search found, whatever its barrier. H124 also leans on Si83, at 1.8 Å, which the site's formula leaves out.", "molecules": ["H, hydrogen atom"], "method": {"slab": "The slab was cut from the bulk crystal, with 4 bilayers and an H-capped back. The lowest bilayer and its H are held. For this record DFT relaxed all but the 36 held atoms of the slab's 124 (Si₄₈C₄₈H₂₈), in a periodic cell of 10.65 by 10.65 Å at 120° (0.98 nm²) that is 27.5 Å high. The cell's sides and the held atoms' places were set beforehand, with our DFT code, another plane-wave PAW code.", "dft": "Plane-wave PAW DFT in VASP 6.6.1, with a cutoff of 500 eV, the Γ point alone, Gaussian smearing of 0.01 eV and a dipole correction. Each gas is one molecule in a box, at the same cutoff. The PAW datasets are VASP's C_GW_new, H_GW and Si, whose projectors are applied in real space on slabs. Structures were converged on r²SCAN+rVV10's own forces, to 0.03 eV/Å unless a doubt says otherwise, by our optimiser, in which a learned potential only chooses the next point. Each energy is then a single point from a fresh start, with its total moment held at a whole number. Where a closed shell on a slab had orbitals that polarise easily, or a narrow gap, a start with opposed moments was tried too, and a triplet if that won, if the gap was narrow or, in r²SCAN+rVV10, if one atom had filled and empty levels close together. A molecule with a small gap was tried at other total moments. Other methods began from r²SCAN+rVV10's moments, and on a slab kept an open shell's total. The lowest state is given, and that search can miss a lower one. The values in HSE06-D3(BJ), rev-vdW-DF2 and RPBE are such single points on r²SCAN+rVV10's structures, and not those methods' own minima or saddles. RPBE has no dispersion term, so can put a state that dispersion binds, as it does a large adsorbed molecule, far too high. Short launches in RPBE start each run, seed its spins, and print the charges of r²SCAN+rVV10's orbitals, which they then hold still. Their energies and forces, of which VASP can warn, aren't used. HSE06's exact exchange is on VASP's coarser grid (PRECFOCK = Fast), which by an estimate puts about 1% of such cases off by 0.02 to 0.05 eV, or over 10% of a small value.", "search": "Paths were searched with the potential PET-MAD (PET-MAD-S 1.6, learned from r²SCAN without spin), with D3(BJ) added. From 2 choices of reacting atoms it relaxed 80 poses with the bonds half made, tried to climb from 4 of them to saddles, and drove the bonds from 26 other starts, and found 0 paths. The choices were of these sorts: at the reacting atom; at its neighbour. One of the lowest paths was then tried in DFT. Each saddle has a negative curvature in DFT, and was followed down on both sides. A lower path, or another reaction altogether, may exist. Any barrier between the gas and the path's start wasn't searched for in DFT. Beside those counts, a second search from 24 new starts, with another learned potential, offered DFT one further path. The path that is given came from it. Paths that begin after some other reaction were refused.", "zero_point_terms": "They are harmonic, from the vibrations of 7 atoms at and around the reacting bonds, with all the others held. DFT's are from central differences of 0.03 Å, which soften the turning of an X–H, so that a free H₂'s or HF's reads up to about 200i cm⁻¹. "}, "known_errors": ["For five abstractions of H from silanes and germane by H or Br atoms in the gas, whose measured activation energies are 0.03 to 0.22 eV, r²SCAN+rVV10 and HSE06-D3(BJ) gave no barrier, and CCSD(T) on r²SCAN+rVV10's paths was 67% too low, so all missed our mark. The highest step of one atom's removal didn't predict the measured activation energies of eight whole etches of Si and SiO₂, and missed our mark. Three of those, all by halogens or their atoms, had a stage for which no path to a stable product was found, and the other five were off by 0.8 eV on average (about 80%). These checks, and any counts of repeated searches, are from calculations in our DFT code, another code. The quickest 26 of 28 steps that were searched afresh in both codes had the same sort of outcome, though in one a search found only a part of the path. Their r²SCAN+rVV10 barriers and other energies differed by a mean 0.018 eV (under 2%), and by at most 0.05 eV but for two reaction energies (0.13 and 0.28 eV), whose searches probably found different products. The other 2 weren't compared.", "In a random 44 steps with a whole barrier, a harder search from another seed moved that by a mean 0.04 eV (3%), and lowered no highest saddle by over 0.05 eV, but in two it found only a barrier 0.3 or 0.5 eV (5 or 48%) higher. Of eight with a partial or stray path, it lowered one by 1.05 eV (75% of those barriers' mean). Of 11 with no barrier, it gave a saddle in one. ", "Energies are electronic ones, extrapolated to no smearing, with no zero-point, thermal or entropy terms and no spin–orbit coupling. They hold for this slab and coverage, and the slab's size wasn't varied for this case.", "A surface that earlier steps prepared may not be in its lowest form. ", "Only this bond was searched, so the etchant may react more easily at another. ", "An earlier step can leave the site far uphill, by up to 4 eV on diamond and SiC and about 1 eV on H-ended (110) faces of Si and Ge. The next step can relieve that strain, which may then be half or more of its reaction energy."], "doubts": ["Semilocal DFT spreads an unpaired electron too widely, which usually lowers a radical's barriers, and can remove them.", "Some of these results are doubtful; see the notes after them."], "reacting_bonds": {"mechanism_searched": "A search for the cleavage of just this bond found no path from the whole etchant and surface. So this one asked only for the radical's binding to either of its atoms, and the equation tells what followed. A further try then did find a path for that cleavage, which has a record of its own.", "how_the_search_began": "at the reacting atom", "bonds_to_form": ["C85–H125"]}, "outcome": "One saddle was found on the path.", "values": [{"quantity": "barrier", "definition": "The energy of the saddle less that of the path's start.", "eV": {"r²SCAN+rVV10": 0.25, "HSE06-D3(BJ)": 0.34, "rev-vdW-DF2": 0.16, "RPBE": 0.16}, "agreement": "The slab's 3 methods with dispersion span 0.18 eV, or 72% of r²SCAN+rVV10's value.", "zero_point_term_to_add_eV": {"r²SCAN+rVV10": 0.02}}, {"quantity": "saddle's energy from the gas", "definition": "The energy of the saddle less that of the reactants apart. It's negative where the saddle lies below the gas's level.", "eV": {"r²SCAN+rVV10": 0.16, "HSE06-D3(BJ)": 0.3, "rev-vdW-DF2": 0.05, "RPBE": 0.22}, "agreement": "The slab's 3 methods with dispersion agree on the sign, and span 0.25 eV, or 156% of r²SCAN+rVV10's value. RPBE, without dispersion, has the same sign as r²SCAN+rVV10.", "zero_point_term_to_add_eV": {"r²SCAN+rVV10": 0.05}}, {"quantity": "reverse barrier", "definition": "The energy of the saddle less that of the path's end.", "eV": {"r²SCAN+rVV10": 2.93, "HSE06-D3(BJ)": 3.0, "rev-vdW-DF2": 2.9, "RPBE": 3.23}, "agreement": "The slab's 3 methods with dispersion span 0.10 eV, or 3% of r²SCAN+rVV10's value.", "zero_point_term_to_add_eV": {"r²SCAN+rVV10": -0.13}}, {"quantity": "largest rise", "definition": "Each method's own largest rise from one state to a later one, between the reactants and the products, among the states that it calculated. In r²SCAN+rVV10 it's from the path's start to the saddle.", "eV": {"r²SCAN+rVV10": 0.25, "HSE06-D3(BJ)": 0.34, "rev-vdW-DF2": 0.16, "RPBE": 0.22}, "agreement": "The slab's 3 methods with dispersion span 0.18 eV, or 72% of r²SCAN+rVV10's value.", "zero_point_term_to_add_eV": {"r²SCAN+rVV10": 0.02}}, {"quantity": "adsorption energy", "definition": "The energy of the path's start less that of the reactants apart. It's negative where the gas binds, before it reacts. Only places near the reacting sites were searched.", "eV": {"r²SCAN+rVV10": -0.09, "HSE06-D3(BJ)": -0.04, "rev-vdW-DF2": -0.1, "RPBE": 0.07}, "agreement": "The slab's 3 methods with dispersion agree on the sign, and span 0.06 eV. RPBE, without dispersion, has the opposite sign to r²SCAN+rVV10.", "zero_point_term_to_add_eV": {"r²SCAN+rVV10": 0.03}}, {"quantity": "reaction energy", "definition": "The energy of the path's end less that of the reactants apart. It's negative where the step releases energy. The product is the minimum in which this path ends, and may not be the lowest.", "eV": {"r²SCAN+rVV10": -2.78, "HSE06-D3(BJ)": -2.69, "rev-vdW-DF2": -2.85, "RPBE": -3.01}, "agreement": "The slab's 3 methods with dispersion agree on the sign, and span 0.16 eV, or 6% of r²SCAN+rVV10's value. RPBE, without dispersion, has the same sign as r²SCAN+rVV10.", "zero_point_term_to_add_eV": {"r²SCAN+rVV10": 0.18}}], "rate_constants": {"about": "log₁₀ of rates in s⁻¹ over one saddle at one site, by harmonic transition-state theory. Each takes its method's energies, and r²SCAN+rVV10's quantum vibrations of the atoms that the zero-point terms cover, with those under 50 cm⁻¹ raised to that. The spread is that of the methods with dispersion. It isn't the whole error, since tunnelling, other paths, anharmonic motion and the other atoms' entropy are left out. None is given where a barrier is too low for the theory, or from a molecule that the method binds by under 3kT. They haven't been checked against measurements, and aren't rates of growth or etching.", "tables": [{"of": "From the gas over the saddle. It's for a free site and an ideal gas at 1 Torr, and holds while adsorbed molecules mostly desorb again. None is given where they would mostly fill the site.", "rates": [{"celsius": 25, "log10_per_second": {"r²SCAN+rVV10": 2.1, "HSE06-D3(BJ)": -0.3, "rev-vdW-DF2": 3.9, "RPBE": 1.0}, "spread_in_decades": 4.2}, {"celsius": 250, "log10_per_second": {"r²SCAN+rVV10": 3.5, "HSE06-D3(BJ)": 2.1, "rev-vdW-DF2": 4.5, "RPBE": 2.9}, "spread_in_decades": 2.4}, {"celsius": 600, "log10_per_second": {"r²SCAN+rVV10": 4.3, "HSE06-D3(BJ)": 3.5, "rev-vdW-DF2": 4.9, "RPBE": 3.9}, "spread_in_decades": 1.4}]}, {"of": "Backwards from the path's end over the saddle.", "rates": [{"celsius": 25, "log10_per_second": {"r²SCAN+rVV10": -36.9, "HSE06-D3(BJ)": -37.9, "rev-vdW-DF2": -36.4, "RPBE": -41.9}, "spread_in_decades": 1.5}, {"celsius": 250, "log10_per_second": {"r²SCAN+rVV10": -16.7, "HSE06-D3(BJ)": -17.3, "rev-vdW-DF2": -16.4, "RPBE": -19.5}, "spread_in_decades": 0.9}, {"celsius": 600, "log10_per_second": {"r²SCAN+rVV10": -5.9, "HSE06-D3(BJ)": -6.2, "rev-vdW-DF2": -5.7, "RPBE": -7.6}, "spread_in_decades": 0.5}]}]}, "states": {"about": "All of these are r²SCAN+rVV10's, unless a key names another method. An atom's number is its place in the cell, and a bonded neighbour is any atom within about 1.3 times the sum of the covalent radii, which at a saddle can be a mere contact. Energies count from the surface before the step, with any arriving gas far away. An imaginary wavenumber is from DFT's curvature along a direction that the optimiser's model gave, so its size is roughly a lower limit. Stiff vibrations are the harmonic ones above 1300 cm⁻¹, of the atoms around the reacting bonds alone. An atom's moment is that within its Voronoi cell. A slab's gap and edges are those of the whole thin slab at its k-points, surface states and underside included, so they aren't the material's own. The dipole is the whole cell's, and is positive where its positive end is on top. Bader's charges are from VASP's smooth valence density, in basins that critic2 found, and in tests lay up to 0.23 e from those of our DFT code (about 6% of Si's, and 10% of H's). ", "in_order": [{"state": "the surface before the step", "is": "a minimum", "stiff_vibrations_per_cm": [1439, 1453, 2227, 2978, 3057, 3098], "bonded_neighbours_Å": {"C85": "H123 1.09, H109 1.10, H121 1.10, Si83 1.96"}, "bader_charges_e": {"C85": -0.52}, "gap_eV": {"r²SCAN+rVV10": 2.88, "HSE06-D3(BJ)": 3.47}, "band_edges_from_the_vacuum_eV": {"r²SCAN+rVV10": {"highest_filled": -4.3, "lowest_empty": -1.42}, "HSE06-D3(BJ)": {"highest_filled": -4.69, "lowest_empty": -1.22}}, "dipole_e_Å": 1.01}, {"state": "the arriving gas", "is": "an atom of H", "bonded_neighbours_Å": {"H125": "none"}, "bader_charges_e": {"H125": 0.0}, "moments_muB": {"molecule": 1.0, "H125": 1.0}}, {"state": "the path's start", "is": "a minimum", "energy_eV": -0.09, "lengths_Å": {"C85–H125": 2.99}, "stiff_vibrations_per_cm": [1432, 1450, 2212, 2978, 3052, 3092], "bonded_neighbours_Å": {"C85": "H123 1.09, H109 1.10, H121 1.10, Si83 1.97", "H125": "none"}, "bader_charges_e": {"C85": -0.53, "H125": -0.01}, "moments_muB": {"cell": 1.0, "H125": 0.92}, "gap_eV": {"r²SCAN+rVV10": 1.46, "HSE06-D3(BJ)": 3.0}, "dipole_e_Å": 0.98}, {"state": "the saddle", "is": "a saddle", "energy_eV": 0.16, "lengths_Å": {"C85–H125": 1.73}, "imaginary_wavenumber_per_cm": 937, "stiff_vibrations_per_cm": [1374, 1391, 2094, 3035, 3184, 3216], "bonded_neighbours_Å": {"C85": "H123 1.08, H109 1.09, H121 1.09, Si83 2.18", "H125": "none"}, "bader_charges_e": {"C85": -0.39, "H125": -0.12}, "moments_muB": {"cell": 1.0, "H125": 0.62, "Si83": 0.14}, "gap_eV": {"r²SCAN+rVV10": 1.69, "HSE06-D3(BJ)": 2.11}, "dipole_e_Å": 0.7}, {"state": "the path's end", "is": "a minimum", "energy_eV": -2.78, "lengths_Å": {"C85–H125": 1.09}, "bonded_neighbours_Å": {"C85": "H123 1.09, H125 1.09, H121 1.09, H109 1.09", "H125": "C85 1.09"}, "bader_charges_e": {"C85": 0.02, "H125": -0.04}, "moments_muB": {"cell": 1.0, "Si83": 0.25, "Si82": 0.18, "H124": 0.14}, "gap_eV": {"r²SCAN+rVV10": 0.96, "HSE06-D3(BJ)": 1.39}, "dipole_e_Å": 1.06, "other_bonds_since_the_reactants": "Si83–C85 parted"}]}, "structures": {"about": "Positions in Å of the reacting groups and the atoms that hold them, with the vacuum along +z. The minima and saddles are r²SCAN+rVV10's. The slab is periodic in its plane, so two bonded atoms may be printed a cell apart.", "the path's start": "Si83 -3.61 6.19 15.43; C85 -3.19 5.56 17.25; H109 -3.55 4.54 17.46; H121 -3.73 6.25 17.92; H123 -2.13 5.62 17.52; H125 -1.87 3.14 18.41", "the saddle": "Si83 -3.60 6.19 15.35; C85 -3.18 5.53 17.38; H109 -3.58 4.52 17.41; H121 -3.78 6.30 17.87; H123 -2.11 5.64 17.50; H125 -3.02 5.15 19.06", "the path's end": "Si83 -3.58 6.21 15.00; C85 -3.19 5.10 18.67; H109 -3.56 4.56 17.80; H121 -3.87 5.91 18.92; H123 -2.20 5.50 18.44; H125 -3.11 4.41 19.52"}, "notes_on_the_results": {"doubts": ["It ends on a hexagonally stacked bilayer, which is one of this polytype's two sorts of terrace.", "By the path's end, Si83–C85 parted too. The search didn't ask for that, and the energies include it."]}, "run_times": ["search for the lowest product with the learned potential PET-MAD and D3(BJ), 3 runs (122 to 125 atoms): 147 to 449 s each on 16 vCPUs (AMD EPYC, Intel Xeon).", "r²SCAN+rVV10 relaxation in VASP, with the learned potential PET-MAD choosing the steps, 13 runs (120 to 125 atoms): 170 to 1,299 s each on 32 vCPUs (AMD EPYC, Intel Xeon).", "r²SCAN+rVV10 single point in VASP, after a rough start in RPBE, 18 runs (120 to 125 atoms): 179 to 729 s each on 32 vCPUs (AMD EPYC, Intel Xeon).", "r²SCAN+rVV10 relaxation of a molecule in VASP, with the learned potential PET-MAD choosing the steps, 5 runs (1 to 5 atoms): 75 to 103 s each on 8 vCPUs (AMD EPYC, Intel Xeon).", "r²SCAN+rVV10 single point of a molecule in VASP, after a rough start in RPBE, 5 runs (1 to 5 atoms): 86 to 146 s each on 8 vCPUs (AMD EPYC, Intel Xeon).", "relaxations with the learned potential PET-MAD and D3(BJ) (124 atoms): 308 s on 8 vCPUs (AMD EPYC).", "search for the step's paths with the learned potential PET-MAD and D3(BJ), 2 runs (125 atoms): 3,994 to 4,177 s each on 16 vCPUs (Intel Xeon).", "starts for a second search with the learned potential PET-MAD and D3(BJ), 2 runs (125 atoms): 148 to 310 s each on 8 vCPUs (AMD EPYC, Intel Xeon).", "searches for saddles and their ends with a learned potential, and not DFT, 2 runs (125 atoms): 7 to 21 s each on one shared H100.", "first guesses at the step's saddles with the learned potential PET-MAD and D3(BJ) (125 atoms): 139 s on 16 vCPUs (Intel Xeon).", "relaxations with a learned potential, and not DFT (120 atoms): 15 s on one shared H100.", "checks of the proposed structures with the learned potential PET-MAD and D3(BJ) (125 atoms): 59 s on 8 vCPUs (Intel Xeon).", "rev-vdW-DF2 single point of a molecule in VASP, after a rough start in RPBE, 3 runs (1 to 5 atoms): 38 to 72 s each on 8 vCPUs (AMD EPYC, Intel Xeon).", "RPBE single point of a molecule in VASP, after a rough start in RPBE, 3 runs (1 to 5 atoms): 20 to 32 s each on 8 vCPUs (AMD EPYC, Intel Xeon).", "HSE06-D3(BJ) single point of a molecule in VASP, after a rough start in RPBE, 3 runs (1 to 5 atoms): 30 to 55 s each on 8 vCPUs (AMD EPYC, Intel Xeon).", "rev-vdW-DF2 single point in VASP, after a rough start in RPBE, 9 runs (120 to 125 atoms): 97 to 561 s each on 16 vCPUs (AMD EPYC, Intel Xeon).", "RPBE single point in VASP, after a rough start in RPBE, 9 runs (120 to 125 atoms): 121 to 274 s each on 16 vCPUs (AMD EPYC, Intel Xeon).", "HSE06-D3(BJ) single point in VASP, after a rough start in RPBE, 9 runs (120 to 125 atoms): 223 to 1,365 s each on 32 vCPUs (AMD EPYC, Intel Xeon).", "r²SCAN+rVV10 force constants by finite differences in VASP, 11 runs (120 to 125 atoms): 1,872 to 8,173 s each on 32 vCPUs (AMD EPYC, Intel Xeon).", "r²SCAN+rVV10 force constants by finite differences in VASP, 3 runs (1 to 5 atoms): 307 to 915 s each on 8 vCPUs (AMD EPYC, Intel Xeon).", "single points on a second search's paths with the learned potential PET-MAD and D3(BJ) (125 atoms): 72 s on 4 vCPUs (AMD EPYC).", "r²SCAN+rVV10 search for saddles and their ends in VASP, with the learned potential PET-MAD choosing the steps (125 atoms): 4,356 s on 32 vCPUs (AMD EPYC).", "search for open lines to the bond with the learned potential PET-MAD and D3(BJ) (125 atoms): 323 s on 16 vCPUs (AMD EPYC).", "r²SCAN+rVV10 search for a direct attack in VASP, with the learned potential PET-MAD choosing the steps, 6 runs (125 atoms): 3,768 to 8,781 s each on 32 vCPUs (AMD EPYC, Intel Xeon)."]}